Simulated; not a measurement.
{"formula": "Mn2Pu5S12", "space_group": "C2/m", "property": "magnetic ground state among collinear orders", "method": {"name": "r²SCAN", "program": "dft", "known_error": "On compounds of Ce, Yb and the actinides in our tests, it told rightly whether a magnet has a net moment or is an antiferromagnet in 29 of 41, and gave moments to 30 of 43 that have no magnetic order."}, "notes": ["The moments are spins alone, and a site's is that within a sphere whose radius is about 0.4 of its atom's shortest bond.", "A label such as Pu1 counts that element's sites, in the structure's order.", "The values with spin–orbit coupling rest on a further run, with no atom moved and the spins started along c. All the others leave it out. A small change in an actinide's spin doesn't show that the coupling matters little.", "The polarisation is averaged over about 0.1 eV.", "A partly filled 5f shell has several states in r²SCAN, and a calculation can end in one that is up to 0.1 eV per atom above the lowest, with another gap and another ranking of the magnetic orders.", "The moments on plutonium are the spins alone, without the orbital moment, which opposes the spin and is usually as large or larger. The real moments on plutonium, and their order, may be quite different, or they may vanish. With five 5f electrons plutonium's real moment is about 1 μB at most, and with six it is zero, so a larger spin here doesn't mean a larger real moment.", "Without a U, r²SCAN can turn an insulating sulfide or selenide with moments into a metal, as r²SCAN did GaV₄S₈ in our tests, though most such metals had no gap in HSE06 either.", "r²SCAN can give a metal moments that are too large, or that the real one lacks, and can choose the wrong order."], "caution": "Some of these results are doubtful; see the notes after them.", "values": {"magnetic_order": "ferromagnetic", "kind_of_order_is_decided_in_this_method": true, "net_moment_μB_per_formula_unit": 30.0, "magnetisation_T": 0.8, "site_moments_μB": {"Mn": 3.38, "Pu1": 4.53, "Pu2": 4.55, "Pu3": 4.47, "S1": -0.13, "S2": -0.09, "S3": -0.11, "S4": -0.12}, "spin_polarisation_at_fermi_level_percent": 100, "whole_band_gap_of_the_insulating_spin_eV": 1.76, "with_spin_orbit": {"sizes_of_spin_moments_μB": {"Mn": 3.44, "Pu": 4.3}, "net_spin_moment_μB_per_formula_unit": 29.29}, "without_it_on_the_same_k_points": {"sizes_of_spin_moments_μB": {"Mn": 3.38, "Pu": 4.51}, "net_spin_moment_μB_per_formula_unit": 30.0}, "list_of_orders": [{"order": "parallel spins", "energy_meV_per_magnetic_atom": 0}, {"order": "spins opposed in none of the Mn–Mn pairs at 3.43 Å, all at 3.56 Å, half of the Mn–Pu3 pairs at 3.91 Å, half of the Mn–Pu2 pairs at 3.96 Å, none of the Mn–Pu1 pairs at 4.63 Å, none of the Mn–Pu3 pairs at 4.84 Å and all of the Pu2–Pu3 pairs at 5.49 Å", "energy_meV_per_magnetic_atom": 21}, {"order": "spins opposed in none of the Mn–Mn pairs at 3.43 Å, none at 3.56 Å, all of the Mn–Pu3 pairs at 3.91 Å, all of the Mn–Pu2 pairs at 3.96 Å, none of the Mn–Pu1 pairs at 4.63 Å, none of the Mn–Pu3 pairs at 4.84 Å and none of the Pu2–Pu3 pairs at 5.49 Å", "energy_meV_per_magnetic_atom": 26}, {"order": "Mn opposed to Pu (spins opposed in none of the Mn–Mn pairs at 3.43 Å, none at 3.56 Å, all of the Mn–Pu3 pairs at 3.91 Å, all of the Mn–Pu2 pairs at 3.96 Å, all of the Mn–Pu1 pairs at 4.63 Å, all of the Mn–Pu3 pairs at 4.84 Å and none of the Pu2–Pu3 pairs at 5.49 Å)", "energy_meV_per_magnetic_atom": 88}]}, "structure": {"cell": {"a": 15.118, "b": 6.983, "c": 8.61, "beta": 107.01}, "sites": [["Mn", "4g", 0, 0.2454, 0], ["Pu", "2c", 0, 0, 0.5], ["Pu", "4i", 0.3069, 0, 0.6483], ["Pu", "4i", 0.313, 0, 0.1587], ["S", "4i", 0.0001, 0, 0.188], ["S", "4i", 0.4982, 0, 0.8061], ["S", "8j", 0.1519, 0.2491, 0.576], ["S", "8j", 0.1652, 0.2568, 0.0844]], "relaxed_in": "r²SCAN", "starting_structure": "a calculated one from the Alexandria database"}, "ground_state": {"method": "r²SCAN", "program": "dft", "energy_above_hull_meV_per_atom": 18}, "notes_on_the_results": {"notes": ["By their coarse meshes of k-points, the list's energies can be several meV off.", "The pairs that S bridges at over 140° are Pu–S–Pu at 5.49 Å (158°).", "This is the lowest state found from 38 collinear starts. The list's distances and energies, per Mn or Pu atom, are from rougher runs with fewer k-points, on the structure relaxed from parallel spins. With the two compared states relaxed and with the full k-points, the best other state lies 17.5 meV per Mn or Pu atom higher. The list leaves out further states, from +27 up.", "It is a half-metal, with its gap in the minority spin. r²SCAN puts the filled 5f levels of plutonium too high and the empty ones too low, which can close a gap, and then makes its magnetic order and spin polarisation unreliable.", "Spin–orbit coupling takes the ground state's density of states at the Fermi level from 0.52 to 0.70 per eV per atom. So large a change may come from a sharp peak, and is then unreliable."]}}